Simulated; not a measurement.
{"formula": "FeAl", "space_group": "Pm-3m", "property": "relaxed structure and ground state", "method": {"name": "rVV10", "program": "VASP 6.6.1", "in_general": "The crystal is relaxed with density functional theory in VASP, a plane-wave PAW code, using rVV10, a nonlocal van der Waals functional, with spin. DFT starts from a learned potential's guess (PET-MAD or PET-OMat) where that lies near the starting structure, and from the starting structure too where the guess goes far. A few collinear magnetic orders are tried wherever a moment survives, and the relaxation keeps the starting symmetry unless such an order lowers it. All this is at 0 K, for perfectly ordered crystals, without zero-point energy, spin–orbit coupling or a Hubbard U. VASP gives the energies, forces and stresses, and our own optimiser moves the atoms and the cell, with the stress corrected for the finite cutoff.", "caveats": ["This functional's exchange is a GGA's, which makes a magnetic insulator's gap far too narrow, or closes it. In our test rev-vdW-DF2 gave NiCl₂ 1.0 eV, where HSE06 gave 4.2."]}, "notes": ["This functional's exchange is a GGA's, which makes a magnetic insulator's gap far too narrow, or closes it. In our test rev-vdW-DF2 gave NiCl₂ 1.0 eV, where HSE06 gave 4.2."], "values": {"volume_Å3_per_atom": 11.96, "density_g_per_cm3": 5.75, "formation_energy_eV_per_atom": -0.336, "band_gap_eV": 0.0, "magnetic_order": "ferromagnetic", "net_spin_moment_μB_per_formula_unit": 0.67, "largest_atomic_spin_moment_μB": 0.7}, "structure": {"cell": {"a": 2.881}, "sites": [["Fe", "1a", 0, 0, 0], ["Al", "1b", 0.5, 0.5, 0.5]], "relaxed_in": "rVV10", "starting_structure": "a measured one from the Crystallography Open Database", "before_relaxation": {"space_group": "Pm-3m", "cell": {"a": 2.91}, "sites": [["Fe", "1a", 0, 0, 0], ["Al", "1b", 0.5, 0.5, 0.5]]}}, "measured": ["Measured at an unlisted temperature: a = 2.910 Å (Makhlouf et al., Journal of Magnetism and Magnetic Materials 135, 257, 1994; COD 1541193). The relaxed volume is 3.0% smaller."], "notes_on_the_results": {"notes": ["Relaxed FeAl: space group Pm-3m, 2 atoms in the primitive cell, 11.96 Å³ per atom, 5.75 g/cm³", "Neighbours: Fe has 8 Al at 2.50 Å and 6 Fe at 2.88 Å. Al has 8 Fe at 2.50 Å and 6 Al at 2.88 Å.", "Formation energy: −0.336 eV per atom, from ferromagnetic bcc Fe (space group Im-3m) and fcc Al (space group Fm-3m).", "Magnetism: ferromagnetic, with a net moment of 0.67 μB per formula unit (μ₀M = 0.328 T). The moments within atomic spheres, whose radii are about 0.4 of each atom's shortest bond and so grow with it, are Fe 0.70 μB.", "This is the lowest state found from 11 collinear starts. On the structure relaxed from parallel spins, rougher runs with fewer k-points give the states these energies in meV per Fe, by the share of Fe–Fe pairs that are opposed: parallel, 0; 1/6 at 2.88 Å, +9.3; 1/3 at 2.88 Å, +22; half at 2.88 Å, +26. With each relaxed and with the full k-points, the best other state of short period (2/3 at 2.88 Å) lies 8.7 meV per Fe higher. An order that turns over less often, as with two layers up and two down, or unevenly, as with one spin in four, lies closer to parallel spins, at +6.8 meV per Fe with the full k-points, but isn't counted as the best other state. The list leaves out further states, from +28 up.", "Band gap (rVV10): none, so it is a metal. The density of states at the Fermi level, averaged over about 0.1 eV, is 1.08 per eV per atom. Its spin polarisation is 74%, in favour of the minority spin."]}, "run_times": {"this_calculation": ["VASP, rVV10 single point, 15 runs: from 8 s (2 atoms, 13×13×13 k-mesh, light settings) to 4.8 min (8 atoms, 1,728 k-points, spin-polarised) on 16 vCPUs, summing to 14 min.", "The learned potential PET-OMat, finite-difference Hessian to precondition DFT's relaxation, 11 runs: from 6 s (2 atoms) to 11 s (8 atoms) on 4 vCPUs (AMD EPYC), summing to 99 s.", "VASP, rVV10 relaxation, 11 runs (spin-polarised): from 64 s (2 atoms, 2,048 k-points, 3 steps) to 4.7 min (4 atoms, 2,106 k-points, 4 steps) on 16 vCPUs, summing to 33 min.", "VASP, rVV10 single point with band energies (2 atoms, 6,912 k-points, bands at 176 k-points, spin-polarised): 42 s on 16 vCPUs (Intel Xeon).", "Together these used 13 vCPU-hours."]}}